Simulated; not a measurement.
{"formula": "Y3Ir3Si", "space_group": "C2/m", "property": "orbital make-up of the electronic states", "method": {"name": "r²SCAN, with Löwdin's projections of the states", "program": "our DFT code", "known_error": "In our tests on 61 crystals, our DFT code and VASP agreed within 0.05 eV on a centre and 1 point on a share nine times in ten, but another choice of orbitals often changes a share by 10 to 60% of itself, and typically moves a centre by 0.1 eV, or by 0.3 for an early metal's d and 0.7 for a metal's p."}, "notes": ["Our DFT code projects the states on free atoms' orbitals, made orthogonal by Löwdin's method, and our own script averages over energy, so counts and shares are approximate.", "A shell's centre is the mean energy of the middle 80% of its filled states, over all its element's atoms, and its marks are the means around their 10% and 90% points. Its count includes its share of the bonds, so a formally empty shell has one too.", "Energies are from the Fermi level, and states are counted down to −12 eV, or −17 for Y 4d and Si 3p. A shell may have gaps between its marks, so its centre is a mean and needn't be a level. Weight in a distant band can pull a mark far out, and the centre too.", "Densities of states are of both spins, and are converged to about 5%, except beside narrow peaks and in dips. Those at the Fermi level are averaged over about 0.1 eV, so beside a steep edge they take in its tail.", "The rest of the states lies in shells that aren't named, such as most elements' outer s, or in no orbital, as between the atoms. Most metals' empty p shells aren't projected on, so their neighbours' counts and shares take in part of that weight.", "The d shell of Y is wide enough to take in part of the neighbours' states, so its weight in the filled states and at the Fermi level can be too high.", "These states are calculated without spin–orbit coupling, which would split Ir 5d."], "values": {"filled_shells": {"Y 4d": {"electrons_per_atom": 2.0, "centre_eV": -2.49, "lower_mark_eV": -5.1, "upper_mark_eV": -0.5}, "Ir 5d": {"electrons_per_atom": 8.2, "centre_eV": -2.71, "lower_mark_eV": -4.5, "upper_mark_eV": -1.1}, "Si 3p": {"electrons_per_atom": 2.8, "centre_eV": -4.23, "lower_mark_eV": -6.0, "upper_mark_eV": -1.0}}, "states_at_the_fermi_level_per_eV_per_atom": 0.44, "mean_states_per_eV_per_atom_in_ranges_from_the_fermi_level": {"−1.5 to 0 eV": 0.75, "−0.3 to 0 eV": 0.4, "0 to 0.3 eV": 0.57, "0 to 1.5 eV": 0.65}, "shares_at_the_fermi_level_percent": {"Y 4d": 40, "Ir 5d": 29, "Si 3p": 10, "the rest": 21}, "states_at_the_fermi_level_per_eV_per_atom_of_its_element": {"Y 4d": 0.41, "Ir 5d": 0.3, "Si 3p": 0.31}}, "structure": {"cell": {"a": 10.33, "b": 4.012, "c": 14.492, "beta": 108.66}, "sites": [["Y", "4i", 0.0132, 0, 0.3801], ["Y", "4i", 0.1111, 0, 0.9265], ["Y", "4i", 0.2415, 0, 0.2218], ["Ir", "4i", 0.3311, 0, 0.4606], ["Ir", "4i", 0.3861, 0, 0.9228], ["Ir", "4i", 0.4605, 0, 0.7626], ["Si", "4i", 0.2739, 0, 0.6121]], "relaxed_in": "r²SCAN", "starting_structure": "a calculated one from the Alexandria database"}, "ground_state": {"method": "r²SCAN", "program": "our DFT code", "energy_above_hull_meV_per_atom": 50, "magnetic_order": "none"}, "notes_on_the_results": {"notes": ["Within 1.5 eV of the Fermi level the density of states, per eV and atom and averaged over about 0.1 eV, is highest (1.43) at the lower end of that range. Within 1.5 eV of the Fermi level it is lowest (0.39) at −0.15 eV."]}, "run_times": {"this_property": ["Our DFT code, r²SCAN single point with density of states (14 atoms, 10×10×10 k-mesh, 18×18×18 k-mesh for the density of states): 4.2 min on 16 vCPUs (AMD EPYC)."]}}